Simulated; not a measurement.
{"formula": "CuAlTe2", "space_group": "I-42d", "property": "relaxed structure and ground state", "method": {"name": "OFR2", "program": "VASP 6.6.1", "in_general": "The crystal is relaxed with density functional theory in VASP, a plane-wave PAW code, using OFR2, a meta-GGA functional that takes the density's Laplacian in place of the orbitals' kinetic energy, with spin. DFT starts from a learned potential's guess (PET-MAD or PET-OMat) where that lies near the starting structure, and from the starting structure too where the guess goes far. A few collinear magnetic orders are tried wherever a moment survives, and the relaxation keeps the starting symmetry unless such an order lowers it. All this is at 0 K, for perfectly ordered crystals, without zero-point energy, spin–orbit coupling, a Hubbard U or long-range dispersion forces. VASP gives the energies, forces and stresses, and our own optimiser moves the atoms and the cell, with the stress corrected for the finite cutoff. In our tests 14 of 17 magnets with up to four atoms gave a result, for 4 to 38 core-hours each, and most larger ones hadn't after three hours on 16 CPUs. Its stress missed its energy's slope by enough to move the volumes of elemental H, Mn and Fe by 4 to 5%, and its forces on Zr were noisy by up to 0.08 eV/Å. Two elements that it doesn't take here converged in it to energies that seem too low by over 0.1 eV per atom, and a compound could do the same.", "caveats": ["Spin–orbit coupling, which is left out, may narrow this gap. In our tests on 257 tellurides, pooled over methods from PBE and r²SCAN to hybrids and G₀W₀, it took 0.2 eV off the gap in the median, and up to 0.6.", "In our tests this functional took one or more elements, which it isn't run on, to energies that seem too low by over 0.1 eV per atom. A compound could do the same."]}, "values": {"volume_Å3_per_atom": 26.79, "density_g_per_cm3": 5.36, "formation_energy_eV_per_atom": -0.37, "band_gap_eV": 1.41, "least_direct_gap_eV": 1.41, "magnetic_order": "none"}, "structure": {"cell": {"a": 5.996, "c": 11.922}, "sites": [["Cu", "4a", 0, 0, 0], ["Al", "4b", 0, 0, 0.5], ["Te", "8d", 0.2389, 0.25, 0.125]], "relaxed_in": "OFR2", "starting_structure": "a calculated one from the Materials Project", "before_relaxation": {"space_group": "I-42d", "cell": {"a": 6.035, "c": 12.012}, "sites": [["Cu", "4a", 0, 0, 0], ["Al", "4b", 0, 0, 0.5], ["Te", "8d", 0.2416, 0.25, 0.125]]}}, "measured": ["Measured at an unlisted temperature: a = 5.976 Å and c = 11.804 Å (Hahn et al., Zeitschrift für anorganische und allgemeine Chemie 271, 153, 1953; COD 1542203). The relaxed volume is 1.7% larger. Only the cell is compared, since that entry's coordinates are uncertain."], "notes_on_the_results": {"notes": ["Relaxed CuAlTe₂: space group I-42d, 8 atoms in the primitive cell, 26.79 Å³ per atom, 5.36 g/cm³", "Neighbours: Cu has 4 Te at 2.55 Å [CuTe₄ tetrahedron]. Al has 4 Te at 2.63 Å [AlTe₄ tetrahedron]. Te has 2 Cu at 2.55 Å and 2 Al at 2.63 Å.", "Formation energy: −0.370 eV per atom, from fcc Cu (space group Fm-3m), fcc Al (space group Fm-3m) and trigonal Te (space group P3_121).", "Magnetism: no moments survive from a start with parallel spins.", "Band gap (OFR2): 1.41 eV, direct, at Γ. Spin–orbit coupling, which is left out, may narrow this gap. In our tests on 257 tellurides, pooled over methods from PBE and r²SCAN to hybrids and G₀W₀, it took 0.2 eV off the gap in the median, and up to 0.6."]}, "run_times": {"this_calculation": ["VASP, OFR2 single point, 2 runs (8 atoms): 1.8 min (3×3×3 k-mesh, spin-polarised, light settings) and 2.4 min (5×5×5 k-mesh) on 4 vCPUs (AMD EPYC).", "The learned potential PET-OMat, finite-difference Hessian to precondition DFT's relaxation (8 atoms): 13 s on 4 vCPUs (AMD EPYC).", "VASP, OFR2 relaxation (8 atoms, 3×3×3 k-mesh, 3 steps): 2.1 min on 16 vCPUs (AMD EPYC).", "VASP, OFR2 single point with band energies (8 atoms, 75 k-points, bands at 76 k-points): 2.3 min on 16 vCPUs (AMD EPYC).", "Together these used 88 vCPU-minutes."]}}